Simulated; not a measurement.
{"material": "amorphous SiO₂/largely crystalline HfO₂ with an oxide layer of 75% Mg and 25% Ca", "family": "dipole layers between amorphous silica and largely crystalline hafnia", "design": {"dopant": "Mg", "codopant": "Ca", "share": 25}, "added_cations_1e14_per_cm2": {"Ca": 1.81, "Mg": 5.44}, "method": "Learned potentials made this structure. NEP89 quenched the two films, and PET-MAD relaxed them, and then, with every mass set to 25 u, melted the middle of the stack at 5000 K, held it at 3200 K for 4.5 ps, cooled it to 1400 K in 9 ps and then to 100 K, and relaxed it. r²SCAN at 500 eV (PAW, Γ point, dipole correction) then relaxed it for up to 12 steps, towards 0.12 eV/Å. Atoms tagged 0 stayed where the potentials put them, and those tagged 2 moved as one body. The undoped stacks' and crystalline oxides' values were calculated beforehand in the DFT code, with the same PAW files. A threshold shift is the vacuum step of a blank, which is the same stack with a layer of HfO₂, less this stack's.", "check_against_measurements": "This method missed its check: for six elements, differences between mean shifts were 0.32 V off, where 0.25 was allowed and predicting no change gives 0.44. That supports a large change's direction, and not its size. The other quantities are unchecked. No measured shift was compared for Ca.", "limits": "There is no silicon channel, gate metal or fixed charge, and the layer was put at the interface by hand. The potentials have no explicit long-range electrostatics. PET-MAD's energies favour large dipoles more than r²SCAN's do, so it probably exaggerates differences between layers. The slab's free faces can set its gap. The melt's height is fixed by an assumed volume for each oxide, which the added thickness mostly repeats.", "note": "This is one small glass. Its step scatters from glass to glass by 0.6 to 1.2 V, depending on the layer, so only the mean of many is a prediction. A state's shares are as the DFT code divides it among the atoms, and another division would give other shares.", "zero_of_the_shifts": "The blank only adds HfO₂ to HfO₂, which should shift nothing, yet its vacuum step lies 0.26 ± 0.05 V from that of the stack with no layer, for an unknown cause. So the zero of these shifts is unsure by about that much, and those from the blank were mostly more negative than the measured ones.", "threshold_shift_of_all_cells_V": {"mean": -0.391, "standard_error": 0.074, "cells": 128, "mean_from_the_stack_with_no_layer": -0.126}, "r2SCAN": {"vacuum_step_hafnia_less_silica_eV": -0.639, "slab_gap_eV": 3.994, "highest_filled_state_shares": {"Si": 0.0, "O": 0.94, "Hf": 0.04, "Mg": 0.01, "Ca": 0.0}, "lowest_empty_state_shares": {"Si": 0.14, "O": 0.63, "Hf": 0.03, "Mg": 0.15, "Ca": 0.05}, "threshold_shift_V": -1.213, "largest_force_left_eV_per_angstrom": 0.085, "dopants": {"Ca": {"effective_coordination_number": 3.83, "oxygen_bond_angstrom": 2.296, "share_of_its_oxygens_on_Si": 0.78, "share_of_its_oxygens_on_Hf": 0.33}, "Mg": {"effective_coordination_number": 3.67, "oxygen_bond_angstrom": 1.985, "share_of_its_oxygens_on_Si": 0.58, "share_of_its_oxygens_on_Hf": 0.58}}, "Si_O_Si_bridges": 41, "oxygens_on_one_Si": 14, "O_O_bonds": 0}, "structure_from_the_learned_potentials": {"cell_angstrom": [10.5, 10.5, 28.0], "elements": "Si Si Si O O O O O Si O O O O O O O O O Si O Si O O O Si O O O O O Si O Si O O Si Si O Si Si Si O O O Si O O O Si O O Si O Si Si O O O O O O O O Si O O O Si Si O Si Si Hf O O Hf Hf O Hf O O O O O O Hf O Hf O Hf Hf O O Hf Hf O O O O Hf O O Hf O O O O Hf Hf Hf O Hf O O O O O Hf O O O O O Hf O Hf Hf O Hf O O O Hf O Hf O O O O O Hf O O O Mg Ca Ca O O Mg O Mg Mg O O O Mg O O Mg", "tags": "1010001100100101101101001010101101011000111101100110110100011001010110001221222122211212222212121222111211211122111121211121212211112222212111211111111111111111", "positions_angstrom": [[5.261, 5.475, 11.289], [5.356, 6.507, 5.761], [5.468, 1.724, 9.135], [4.18, 5.397, 5.6], [1.628, 4.806, 5.529], [1.114, 8.47, 7.695], [4.741, 2.605, 10.264], [5.212, 4.15, 12.21], [8.049, 5.33, 5.973], [6.78, 2.412, 8.426], [10.232, 9.447, 12.239], [6.089, 2.103, 5.909], [2.906, 4.525, 7.824], [0.614, 2.734, 13.375], [0.042, 10.028, 5.896], [9.231, 6.86, 11.758], [6.881, 5.838, 11.293], [6.75, 5.894, 5.168], [3.268, 5.508, 9.071], [4.957, 9.04, 14.501], [1.043, 8.726, 6.103], [5.484, 8.172, 9.621], [2.514, 9.02, 5.544], [9.442, 9.755, 8.229], [0.921, 0.905, 9.376], [4.476, 9.098, 7.447], [10.068, 7.459, 14.05], [7.927, 3.803, 6.481], [3.094, 2.618, 12.462], [8.487, 1.21, 6.678], [8.502, 5.482, 11.216], [10.341, 1.263, 10.549], [0.017, 8.71, 8.853], [1.875, 5.16, 12.924], [3.513, 2.834, 5.887], [9.545, 3.014, 13.078], [9.544, 0.284, 11.586], [0.571, 7.324, 5.443], [4.574, 1.642, 6.26], [4.758, 7.742, 8.281], [2.214, 2.7, 13.819], [9.062, 4.142, 11.968], [5.732, 0.305, 9.813], [5.457, 1.48, 12.583], [0.358, 5.767, 5.882], [8.221, 3.486, 17.093], [0.924, 9.691, 9.768], [5.62, 6.753, 7.344], [9.351, 6.058, 8.407], [2.189, 5.541, 10.268], [8.861, 5.153, 9.643], [4.083, 9.208, 5.866], [4.749, 5.262, 9.736], [2.386, 6.121, 11.813], [9.804, 0.37, 7.1], [9.686, 7.432, 9.234], [4.896, 7.964, 5.142], [0.142, 5.61, 7.502], [4.504, 1.344, 7.865], [8.154, 10.26, 10.974], [4.062, 6.478, 11.914], [0.369, 1.413, 7.805], [4.37, 0.25, 5.443], [4.633, 2.649, 11.918], [9.456, 5.36, 5.146], [1.425, 7.496, 11.916], [3.315, 7.041, 8.448], [10.416, 7.809, 12.508], [6.406, 9.653, 14.899], [8.207, 6.273, 7.293], [3.06, 4.377, 6.201], [7.349, 2.369, 6.89], [7.5, 4.681, 15.416], [9.831, 5.188, 22.802], [6.334, 7.994, 22.857], [7.886, 10.302, 18.773], [1.084, 9.146, 22.426], [9.833, 10.438, 22.803], [8.082, 3.895, 22.431], [3.059, 4.008, 18.098], [1.083, 7.676, 21.036], [1.081, 5.151, 20.844], [2.831, 5.188, 22.797], [2.82, 6.325, 19.136], [6.08, 0.592, 15.567], [2.833, 1.312, 21.327], [8.163, 1.01, 17.204], [8.085, 9.145, 22.43], [6.33, 2.745, 22.858], [6.332, 1.309, 21.333], [1.082, 3.896, 22.425], [8.08, 2.424, 21.044], [5.972, 3.563, 15.68], [2.833, 6.562, 21.327], [8.114, 4.812, 18.749], [4.591, 10.401, 20.845], [3.613, 9.592, 16.914], [2.834, 7.998, 22.853], [4.588, 5.152, 20.846], [4.583, 3.895, 22.428], [0.727, 3.644, 17.05], [2.936, 7.176, 15.52], [1.288, 10.32, 18.757], [8.083, 7.675, 21.041], [1.022, 6.289, 17.201], [6.726, 6.272, 14.496], [8.082, 5.148, 20.847], [2.662, 7.772, 17.399], [6.738, 7.584, 17.607], [2.522, 2.553, 16.694], [4.585, 7.676, 21.039], [9.83, 1.309, 21.33], [6.062, 9.21, 18.536], [9.796, 3.601, 19.127], [1.051, 1.172, 17.199], [6.507, 6.302, 19.242], [8.082, 10.399, 20.848], [6.352, 2.174, 17.067], [6.332, 5.186, 22.805], [9.809, 6.152, 19.197], [0.867, 8.793, 17.57], [2.907, 9.085, 19.17], [1.081, 10.401, 20.843], [9.823, 2.255, 17.64], [9.836, 7.997, 22.854], [4.364, 10.448, 18.613], [4.586, 9.146, 22.428], [1.08, 2.424, 21.036], [1.087, 4.944, 18.64], [4.345, 1.631, 17.162], [6.272, 1.148, 19.091], [8.51, 8.523, 18.234], [6.334, 6.559, 21.331], [4.583, 2.426, 21.038], [9.832, 6.56, 21.329], [6.333, 10.436, 22.806], [2.834, 10.438, 22.796], [6.146, 3.863, 18.474], [2.831, 2.748, 22.851], [8.091, 6.028, 17.024], [4.617, 5.188, 18.678], [2.788, 1.177, 19.226], [9.833, 2.747, 22.855], [9.835, 0.782, 19.175], [4.006, 0.123, 15.302], [3.576, 9.956, 9.848], [1.314, 5.783, 14.955], [8.815, 3.566, 14.407], [7.394, 9.574, 13.614], [7.074, 0.596, 12.467], [2.417, 1.242, 9.616], [8.077, 7.743, 14.193], [9.983, 7.421, 17.699], [8.972, 1.478, 12.658], [2.598, 1.397, 14.793], [4.899, 6.649, 17.236], [6.966, 9.383, 9.806], [2.5, 3.769, 15.041], [7.157, 8.56, 15.87], [4.771, 7.108, 14.9]]}, "structure_after_r2SCAN": {"cell_angstrom": [10.5, 10.5, 28.0], "elements": "Si Si Si O O O O O Si O O O O O O O O O Si O Si O O O Si O O O O O Si O Si O O Si Si O Si Si Si O O O Si O O O Si O O Si O Si Si O O O O O O O O Si O O O Si Si O Si Si Hf O O Hf Hf O Hf O O O O O O Hf O Hf O Hf Hf O O Hf Hf O O O O Hf O O Hf O O O O Hf Hf Hf O Hf O O O O O Hf O O O O O Hf O Hf Hf O Hf O O O Hf O Hf O O O O O Hf O O O Mg Ca Ca O O Mg O Mg Mg O O O Mg O O Mg", "tags": "1010001100100101101101001010101101011000111101100110110100011001010110001221222122211212222212121222111211211122111121211121212211112222212111211111111111111111", "positions_angstrom": [[5.171, 5.499, 11.292], [5.356, 6.507, 5.761], [5.454, 1.732, 9.137], [4.18, 5.397, 5.6], [1.628, 4.806, 5.529], [1.114, 8.47, 7.695], [4.724, 2.636, 10.248], [5.08, 4.188, 12.222], [8.049, 5.33, 5.973], [6.78, 2.412, 8.426], [10.148, 9.446, 12.24], [6.089, 2.103, 5.909], [2.906, 4.525, 7.824], [0.521, 2.788, 13.243], [0.042, 10.028, 5.896], [9.118, 6.866, 11.696], [6.792, 5.832, 11.252], [6.75, 5.894, 5.168], [3.222, 5.522, 9.066], [4.6, 8.941, 14.189], [1.043, 8.726, 6.103], [5.446, 8.158, 9.644], [2.514, 9.02, 5.544], [9.442, 9.755, 8.229], [0.905, 0.907, 9.379], [4.476, 9.098, 7.447], [9.846, 7.415, 14.017], [7.927, 3.803, 6.481], [3.037, 2.556, 12.426], [8.487, 1.21, 6.678], [8.404, 5.483, 11.169], [10.308, 1.257, 10.543], [0.017, 8.71, 8.853], [1.835, 5.119, 12.87], [3.513, 2.834, 5.887], [9.445, 3.03, 13.024], [9.49, 0.292, 11.574], [0.571, 7.324, 5.443], [4.574, 1.642, 6.26], [4.758, 7.742, 8.281], [2.094, 2.633, 13.739], [8.943, 4.131, 11.911], [5.684, 0.311, 9.829], [5.454, 1.539, 12.557], [0.358, 5.767, 5.882], [7.883, 3.334, 16.959], [0.916, 9.689, 9.775], [5.62, 6.753, 7.344], [9.351, 6.058, 8.407], [2.11, 5.583, 10.233], [8.812, 5.15, 9.613], [4.083, 9.208, 5.866], [4.684, 5.261, 9.746], [2.292, 6.134, 11.788], [9.804, 0.37, 7.1], [9.704, 7.422, 9.229], [4.896, 7.964, 5.142], [0.142, 5.61, 7.502], [4.504, 1.344, 7.865], [8.1, 10.286, 10.966], [3.966, 6.516, 11.894], [0.369, 1.413, 7.805], [4.37, 0.25, 5.443], [4.578, 2.669, 11.899], [9.456, 5.36, 5.146], [1.288, 7.472, 11.927], [3.315, 7.041, 8.448], [10.275, 7.8, 12.505], [6.032, 9.501, 14.705], [8.207, 6.273, 7.293], [3.06, 4.377, 6.201], [7.349, 2.369, 6.89], [7.218, 4.554, 15.265], [9.452, 4.999, 22.647], [5.956, 7.806, 22.702], [7.528, 10.14, 18.616], [0.706, 8.957, 22.271], [9.454, 10.249, 22.648], [7.703, 3.706, 22.276], [2.685, 3.82, 18.014], [0.704, 7.487, 20.881], [0.703, 4.962, 20.689], [2.453, 4.999, 22.642], [2.451, 6.158, 18.981], [5.72, 0.418, 15.412], [2.454, 1.123, 21.172], [7.808, 0.847, 17.036], [7.706, 8.956, 22.276], [5.951, 2.556, 22.703], [5.953, 1.12, 21.178], [0.704, 3.707, 22.271], [7.702, 2.235, 20.889], [5.734, 3.364, 15.444], [2.455, 6.373, 21.173], [7.76, 4.649, 18.599], [4.213, 10.212, 20.69], [3.36, 9.38, 16.753], [2.455, 7.809, 22.698], [4.21, 4.963, 20.691], [4.205, 3.706, 22.273], [0.392, 3.476, 16.896], [2.612, 7.037, 15.374], [0.911, 10.146, 18.605], [7.705, 7.486, 20.887], [0.674, 6.122, 17.051], [6.479, 6.118, 14.304], [7.703, 4.96, 20.692], [2.311, 7.602, 17.252], [6.342, 7.421, 17.485], [2.186, 2.364, 16.617], [4.207, 7.487, 20.884], [9.452, 1.12, 21.175], [5.706, 9.025, 18.453], [9.449, 3.436, 18.979], [0.689, 0.987, 17.045], [6.134, 6.117, 19.094], [7.704, 10.21, 20.693], [6.016, 2.009, 16.879], [5.954, 4.997, 22.65], [9.431, 5.994, 19.028], [0.514, 8.63, 17.407], [2.544, 8.924, 18.991], [0.703, 10.212, 20.689], [9.471, 2.097, 17.489], [9.457, 7.808, 22.699], [4.025, 10.278, 18.464], [4.208, 8.957, 22.273], [0.702, 2.236, 20.882], [0.728, 4.777, 18.492], [4.011, 1.464, 17.023], [5.917, 0.977, 18.932], [8.137, 8.376, 18.026], [5.956, 6.37, 21.176], [4.205, 2.237, 20.883], [9.454, 6.372, 21.174], [5.955, 10.247, 22.652], [2.456, 10.249, 22.641], [5.772, 3.702, 18.273], [2.452, 2.559, 22.697], [7.718, 5.882, 16.876], [4.256, 5.01, 18.532], [2.417, 1.002, 19.054], [9.455, 2.558, 22.7], [9.461, 0.617, 19.018], [3.659, -0.047, 15.155], [3.547, 9.958, 9.966], [1.038, 5.58, 14.859], [8.738, 3.588, 14.36], [7.151, 9.458, 13.526], [7.03, 0.594, 12.484], [2.4, 1.24, 9.635], [7.82, 7.627, 14.116], [9.616, 7.263, 17.522], [8.907, 1.471, 12.656], [2.294, 1.263, 14.655], [4.54, 6.443, 17.075], [6.897, 9.379, 9.864], [2.359, 3.644, 15.007], [6.643, 8.352, 15.705], [4.45, 7.002, 14.707]]}, "run_times": ["melt and quench of 2 cells with the learned potential PET-MAD, 64 runs (160 atoms): 2,763 to 6,867 s each on 4 vCPUs (AMD EPYC).", "r²SCAN relaxation, 128 runs (160 atoms): 96 to 1,149 s each on 16 vCPUs (AMD EPYC, Intel Xeon).", "HSE06 single point, 4 runs (160 atoms): 396 to 776 s each on 16 vCPUs (AMD EPYC, Intel Xeon)."]}